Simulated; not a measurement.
{"formula": "Mn2VGa", "space_group": "P4/mmm", "property": "magnetocrystalline anisotropy and orbital moments", "method": {"name": "r²SCAN with spin–orbit coupling, in the projected form, by second variation, summed by tetrahedra", "program": "dft", "known_error": "On 20 ferromagnetic metals in our tests, given their measured structures and orders, it had the measured easy direction for 16 and the anisotropy constant within a factor of two for 10, but another order can reverse its sign. r²SCAN has no unique form for spins that can tilt. On 60 random magnets with small cells, in the DFT code but with smearing, older PAW data and coarser k-meshes, the spin–orbit part in its multicollinear form, which we trust less, differed from the projected form's by a median of 21%, and had the other sign for 6. In the projected form, second variation came within 10% of self-consistent runs for 56 of the 58 of those that had both."}, "notes": ["In the calculated order, spins are opposed in all of the Mn–V pairs at 2.62 Å and in none of the Mn–Mn pairs at 2.84 Å. The real crystal's pattern can be another.", "The anisotropy field is 2K/M, the magnetic hardness is √(K/μ₀M²), and the bound on the energy product is for a coercivity as large as that field.", "The anisotropy is for 0 K, and includes the dipolar energy. We haven't tested the orbital moments against measurements.", "The remaining notes are on the crystal's structure and ground state.", "r²SCAN can give a metal moments that are too large, or that the real one lacks, and can choose the wrong order.", "r²SCAN's large moments on Mn made several metals' volumes over 5% too large in our tests."], "values": {"anisotropy_constant_MJ_per_m3": 0.59, "anisotropy_energy_meV_per_magnetic_atom": 0.07, "easy_axis": "c", "direction_is_clear_of_the_k_point_error": true, "anisotropy_field_T": 1.6, "magnetic_hardness_parameter": 0.94, "bound_on_the_energy_product_kJ_per_m3": 169, "spin_magnetisation_T": 0.92, "orbital_moments_μB": {"spins along c": {"Mn": 0.01, "V": -0.021, "Ga": -0.004}, "spins along a": {"Mn": 0.01, "V": -0.022, "Ga": -0.001}}}, "measured": ["Measured on Mn2VGa (L2_1, Fm-3m): saturation moment per atom 0.415 μB.", "Measured on Mn2VGa (Fm-3m): saturation moment per atom 0.45 μB (polycrystal, 5 K, SQUID VSM magnetisation)."], "structure": {"cell": {"a": 3.111, "c": 5.816}, "sites": [["Mn", "2g", 0, 0, 0.2443], ["V", "1c", 0.5, 0.5, 0], ["Ga", "1d", 0.5, 0.5, 0.5]], "relaxed_in": "r²SCAN", "starting_structure": "a calculated one from the Open Quantum Materials Database"}, "ground_state": {"method": "r²SCAN", "program": "dft", "energy_above_hull_meV_per_atom": 25, "magnetic_order": "ferrimagnetic"}, "notes_on_the_results": {"notes": ["Spin–orbit coupling is added to the collinear state by second variation. In r²SCAN the spin moments within atomic spheres are Mn 3.43, V −2.00, Ga −0.12 μB. The magnetic atoms are taken to be those of Mn and V.", "The easy axis is c. Spins at right angles to it, along a, cost 0.070 meV per magnetic atom more, so K = 0.59 MJ/m³, to within about 0.03 from the k-points and how they are summed.", "In meV per magnetic atom, the energy along a less that along c is made of +0.055 from spin–orbit coupling in second variation with smearing, +0.005 from removing the smearing and +0.010 from the dipolar fields between the atoms (without a sample's shape). Half the change in each element's spin–orbit energy is Mn +0.041, V +0.005, Ga +0.010. That splits what two elements cause together equally between them, and would add up to the first part if second order were exact.", "Orbital moments are means over a site's atoms, projected on orthogonalised (Löwdin) atomic orbitals, in second variation, and positive where parallel to the atom's spin.", "The dipolar part is summed over the spin density of the run without spin–orbit coupling. It leaves out each atom's field on itself, taking an atom to be all the points that lie nearest to it.", "In its projected form, r²SCAN sees the spin density only along the direction that is being tested, so a tilt of the spins away from that direction has no exchange field.", "The finest k-mesh has 6,912 points. The directions' energies are summed on it by tetrahedra, which have no smearing but converge more slowly with the k-mesh. The density, the spin and orbital moments and the elements' shares have a Gaussian smearing of 0.1 eV. The PAW data and the cutoff, of 528 eV, are the defaults of the DFT code.", "The remaining notes are on the crystal's structure and ground state.", "The crystal lies 25 meV per atom above another structure of this formula, one from the Materials Project in space group Fm-3m."]}, "run_times": {"this_property": ["r²SCAN single point (4 atoms, 864 k-points, spin-polarised): 13 s on 4 vCPUs (Intel Xeon).", "NumPy and SciPy, dipolar sum over the spin density: 2 s on 4 vCPUs (Intel Xeon).", "r²SCAN single point with force-theorem magnetic anisotropy, continued from the converged state (4 atoms, 864 k-points, 6,912-point k-mesh for the non-self-consistent bands, spin-polarised): 1.7 min on 4 vCPUs (Intel Xeon).", "Together these used 7.9 vCPU-minutes."]}}